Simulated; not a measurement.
{"formula": "TaNb5Ir2", "space_group": "P-4m2", "property": "relaxed structure and formation energy", "method": {"name": "r²SCAN", "program": "our DFT code", "known_error": "On alloys and other crystals with few anions or none in our tests, it missed measured formation enthalpies by 0.05 eV per atom and volumes by 1.5% on average. Its competing phases and elements may have used any of our builds. Put on one zero, their energies agreed within 0.13 meV per atom in nine of ten, but about one magnetic run in fifty ended in another state."}, "notes": ["A learned potential took the relaxation's first steps, and DFT finished it. No distortion of lower symmetry was looked for, except any that an order of spins or orbitals brings, so the crystal may be unstable against one.", "The values with spin–orbit coupling rest on a further run, with no atom moved. All the others leave it out. In our tests on six compounds, our DFT code and VASP differed by 0.01 eV per atom on average in the coupling's effect on the formation energy.", "The hull is built from a list of measured and predicted phases of these elements, in the same method. Most of those were relaxed by a learned potential and then loosely by DFT, which in a few left the potential's cell as it was.", "In our tests the cohesive energies of 22 transition metals missed by 0.4 eV per atom on average, and a compound carries its elements' errors in proportion.", "The states at the Fermi level are averaged over about 0.1 eV.", "A label such as Nb1 counts that element's sites, in the structure's order.", "The formation energy is relative to bcc Ta, bcc Nb and fcc Ir.", "Our list of phases has no other structure of this formula, so none was compared."], "values": {"formation_energy_eV_per_atom": -0.497, "energy_above_hull_meV_per_atom": 0, "cohesive_energy_eV_per_atom": 7.29, "band_gap_eV": 0.0, "states_at_fermi_level_per_eV_per_atom": 0.49, "unenhanced_sommerfeld_coefficient_mJ_per_K2_per_mol_of_atoms": 1.15, "density_g_per_cm3": 12.53, "volume_Å3_per_atom": 17.06, "magnetic_order": "none", "formation_energy_with_spin_orbit_eV_per_atom": -0.512, "band_gap_with_spin_orbit_eV": 0.0, "states_at_fermi_level_with_spin_orbit_per_eV_per_atom": 0.5, "dimensions_of_bonding": 3, "is_polar": false, "nearest_neighbours_Å": {"Nb–Nb": 2.56, "Ta–Nb": 2.58, "Ta–Ir": 2.87}, "neighbours": {"Ta": "10 Nb (2 at 2.58 and 8 at 3.15 Å) and 4 Ir at 2.87 Å", "Nb1": "2 Ta at 2.58 Å (180° apart), 4 Ir at 2.88 Å and 8 Nb at 3.15 Å", "Nb2": "8 Nb (2 at 2.56 to 2.57 and 6 at 3.15 to 3.16 Å), 4 Ir (3 at 2.87 and 1 at 2.90 Å) and 2 Ta at 3.15 Å", "Ir": "2 Ta at 2.87 Å and 10 Nb (6 at 2.87, 2 at 2.88 and 2 at 2.90 Å) [icosahedron]"}, "lowest_mixture_of_other_formulas": [{"formula": "Nb3Ir", "space_group": "Pm-3n", "share_of_atoms": 0.5, "formation_energy_eV_per_atom": -0.487, "structure_is_from": "the Materials Project"}, {"formula": "TaNb2Ir", "space_group": "Ama2", "share_of_atoms": 0.5, "formation_energy_eV_per_atom": -0.507, "structure_is_from": "OQMD"}], "energy_above_that_mixture_meV_per_atom": 0}, "structure": {"cell": {"a": 5.139, "c": 5.167}, "sites": [["Ta", "1a", 0, 0, 0], ["Nb", "1d", 0, 0, 0.5], ["Nb", "4k", 0.2496, 0.5, 0.2497], ["Ir", "2g", 0, 0.5, 0.7521]], "relaxed_in": "r²SCAN", "before_relaxation": {"source": "a calculated one from the Open Quantum Materials Database", "space_group": "P-4m2", "cell": {"a": 5.167, "c": 5.192}, "sites": [["Ta", "1a", 0, 0, 0], ["Nb", "1d", 0, 0, 0.5], ["Nb", "4k", 0.2495, 0.5, 0.2496], ["Ir", "2g", 0, 0.5, 0.7513]]}}, "notes_on_the_results": {"notes": ["The relaxed crystal is itself among the listed phases, one from OQMD.", "No lower state came from starting with parallel spins."]}, "run_times": {"relaxation_and_ground_state": ["The learned potential PET-MAD, first guess at the structure, which DFT may not use (8 atoms): 17 s on 4 vCPUs (AMD EPYC).", "Our DFT code, r²SCAN single point, 5 runs (8 atoms): from 10 s (250 k-points, light settings) to 21 s (640 k-points) on 4 vCPUs (AMD EPYC), summing to 77 s.", "Our DFT code, r²SCAN relaxation (8 atoms, 250 k-points, 5 steps): 19 s on 4 vCPUs (AMD EPYC).", "Our DFT code, r²SCAN single point with band energies (8 atoms, 320 k-points, bands at 168 k-points): 15 s on 4 vCPUs (AMD EPYC).", "Our DFT code, r²SCAN single point with density of states (8 atoms, 128 k-points, 1,024-point k-mesh for the density of states): 17 s on 4 vCPUs (AMD EPYC).", "Our DFT code, r²SCAN+SOC single point with density of states (8 atoms, 128 k-points, 1,024-point k-mesh for the density of states): 17 s on 16 vCPUs (AMD EPYC).", "Together these used 14 vCPU-minutes."]}}